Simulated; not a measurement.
{"formula": "CaAgBi", "space_group": "P6_3mc", "property": "surface energy and work function", "of": {"face": "(1 0 -1 2)", "terminations": ["Ag, with Bi at 0.58 Å and 2 Ca at 0.86 Å beneath it as cut", "Bi, with Ag at 0.58 Å and 2 Ca at 0.67 Å beneath it as cut"]}, "method": {"name": "r²SCAN+rVV10 on a slab", "program": "dft", "known_error": "In our r²SCAN tests, work functions were 0.2 eV too low on average and up to 0.7 (37 faces of 16 crystals), and five elements' mean surface energies within 21% of measurement; compounds' are untested."}, "notes": ["The surface stress is rough: in our test on one face of a metal, it went from 0.8 to 1.9 N/m with the mesh and the thickness.", "The cut breaks 10.9 Ca–Ag (3.13 to 3.72 Å), 10.9 Ca–Bi (3.25 to 3.55 Å), 7.3 Ag–Bi (2.90 to 3.09 Å) and 3.6 Ca–Ca (3.88 Å) bonds per nm², for the two new faces together.", "The slab's two sides differ, so its energy and stress are their means, and any pair of numbers is in the order of the terminations.", "The slab is bare and stoichiometric. A learned potential (PET-OMat) chose its cut and starting positions, from which r²SCAN+rVV10 relaxed it, with its middle held. A reconstruction may have been missed, and no other thickness was tried.", "The values leave out spin–orbit coupling."], "caution": "Some of these results are doubtful; see the notes after them.", "values": {"mean_surface_energy_J_per_m2": 0.82, "work_function_eV": [3.43, 4.18], "mean_tensile_surface_stress_averaged_over_directions_N_per_m": 0.6, "outer_atoms_move_out_from_slab_middle_A": [{"Ag": -1.07}, {"Bi": 0.12}]}, "structure": {"cell": {"a": 4.826, "c": 7.761}, "sites": [["Ca", "2a", 0, 0, 0], ["Ag", "2b", "1/3", "2/3", 0.1828], ["Bi", "2b", "1/3", "2/3", 0.7842]], "relaxed_in": "r²SCAN+rVV10", "starting_structure": "a calculated one from the Materials Project", "slab": {"atoms": 30, "thickness_A": 14.2, "surface_cell": {"a": 4.83, "b": 11.41, "gamma": 90.0}}}, "ground_state": {"method": "r²SCAN+rVV10", "program": "dft", "energy_above_hull_meV_per_atom": 0, "magnetic_order": "none"}, "notes_on_the_results": {"notes": ["Relaxing forms new Ag–Bi bonds of 3.10 Å in place of severed ones.", "It moves Ag atoms by up to 1.5 Å, so the values are of a face that has rearranged, and may no longer end as it was cut.", "Another cut of this face gives 0.81 J/m², as the mean of its two sides.", "The remaining notes are on the crystal's structure and ground state.", "In r²SCAN+rVV10, a gap as narrow as this crystal's is often half the real one, or less."]}, "run_times": {"this_property": ["The learned potential PET-OMat, first guess at the structure, which DFT may not use (6 atoms): 13 s on 4 vCPUs (AMD EPYC).", "The learned potential PET-OMat, screening and relaxations of candidate slabs, 3 runs (at most 128 atoms): from 44 s (1 face) to 4.2 min (12 faces) on 16 vCPUs (AMD EPYC), summing to 5.8 min.", "r²SCAN+rVV10 relaxation in a fixed cell, 6 runs (cell with vacuum): from 12 s (12 atoms, 64 k-points, 4 steps) to 3.5 min (24 atoms, 40 k-points, 5 steps) on 16 vCPUs, summing to 12 min.", "r²SCAN+rVV10 single point, 8 runs: from 13 s (12 atoms, 144 k-points, cell with vacuum) to 5.7 min (60 atoms, 30 k-points, cell with vacuum) on 16 vCPUs (AMD EPYC), summing to 13 min.", "r²SCAN+rVV10 single point, 3 runs (6 atoms): from 20 s (1,296 k-points) to 2.4 min (1,380 k-points) on 4 vCPUs (AMD EPYC), summing to 4.1 min.", "Together these used 8.6 vCPU-hours.", "These runs were for 6 cuts of its faces together."]}}